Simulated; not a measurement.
{"formula": "CuAl3", "space_group": "P4_2/n", "property": "relaxed structure and formation energy", "method": {"name": "r²SCAN", "program": "dft", "known_error": "On alloys and other crystals with few anions or none in our tests, it missed measured formation enthalpies by 0.05 eV per atom and volumes by 1.5% on average. Its competing phases and elements may have used any of our builds. Put on one zero, their energies agreed within 0.13 meV per atom in nine of ten, but about one magnetic run in fifty ended in another state."}, "notes": ["A learned potential took the relaxation's first steps, and DFT finished it. No distortion of lower symmetry was looked for, except any that an order of spins or orbitals brings, so the crystal may be unstable against one.", "The hull is built from a list of measured and predicted phases of these elements, in the same method. Most of those were relaxed by a learned potential and then loosely by DFT, which in a few left the potential's cell as it was.", "In our tests the cohesive energies of 22 transition metals missed by 0.4 eV per atom on average, and a compound carries its elements' errors in proportion.", "The states at the Fermi level are averaged over about 0.1 eV.", "A label such as Al1 counts that element's sites, in the structure's order.", "The formation energy is relative to fcc Cu and fcc Al."], "structure": {"origin_choice": 2, "cell": {"a": 9.894, "c": 4.872}, "sites": [["Cu", "8g", 0.043, 0.2039, 0.0211], ["Al", "8g", 0.0287, 0.5795, 0.7454], ["Al", "8g", 0.1099, 0.2178, 0.5306], ["Al", "8g", 0.1433, 0.6678, 0.2314]], "relaxed_in": "r²SCAN", "before_relaxation": {"source": "a calculated one from the Alexandria database", "space_group": "P4_2/n", "origin_choice": 2, "cell": {"a": 10.081, "c": 4.859}, "sites": [["Cu", "8g", 0.0422, 0.2038, 0.0195], ["Al", "8g", 0.0281, 0.5789, 0.7493], ["Al", "8g", 0.1112, 0.219, 0.5276], ["Al", "8g", 0.1431, 0.6692, 0.237]]}}, "values": {"formation_energy_eV_per_atom": -0.093, "energy_above_hull_meV_per_atom": 65, "cohesive_energy_eV_per_atom": 3.76, "band_gap_eV": 0.0, "states_at_fermi_level_per_eV_per_atom": 0.31, "unenhanced_sommerfeld_coefficient_mJ_per_K2_per_mol_of_atoms": 0.73, "density_g_per_cm3": 4.02, "volume_Å3_per_atom": 14.91, "magnetic_order": "none", "dimensions_of_bonding": 3, "is_polar": false, "nearest_neighbours_Å": {"Cu–Al": 2.48}, "neighbours": {"Cu": "9 Al at 2.48 to 2.57 Å", "Al1": "3 Cu (1 at 2.48, 1 at 2.53 and 1 at 2.57 Å) and 10 Al at 2.77 to 3.07 Å", "Al2": "4 Cu at 2.48 to 2.57 Å and 8 Al at 2.78 to 3.12 Å", "Al3": "2 Cu at 2.48 and 2.55 Å and 12 Al at 2.67 to 3.12 Å"}, "shortest_distances_of_other_pairs_Å": {"Cu–Cu": 3.71}, "lowest_mixture_of_other_formulas": [{"formula": "CuAl2", "space_group": "Fm-3m", "share_of_atoms": 0.75, "formation_energy_eV_per_atom": -0.211, "structure_is_from": "the Materials Project"}, {"formula": "Al", "share_of_atoms": 0.25}], "energy_above_that_mixture_meV_per_atom": 65}, "notes_on_the_results": {"notes": ["Another structure of this formula, one from the Materials Project in space group P4/mmm, lies 1 meV per atom below the crystal, which counts as a tie, and its volume is about 2% smaller.", "No moments survive from a start with parallel spins."]}, "run_times": {"relaxation_and_ground_state": ["The learned potential PET-MAD, first guess at the structure, which DFT may not use (32 atoms): 12 s on 4 vCPUs (AMD EPYC).", "r²SCAN single point (32 atoms, 24 k-points, spin-polarised): 37 s on 4 vCPUs (Intel Xeon).", "r²SCAN single point, 3 runs (32 atoms): from 14 s (72 k-points, light settings) to 34 s (180 k-points) on 16 vCPUs (Intel Xeon), summing to 70 s.", "r²SCAN relaxation (32 atoms, 80 k-points, 6 steps): 9 s on 16 vCPUs (AMD EPYC).", "r²SCAN single point with band energies (32 atoms, 90 k-points, bands at 90 k-points): 38 s on 16 vCPUs (Intel Xeon).", "Together these used 34 vCPU-minutes."]}}